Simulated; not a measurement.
{"formula": "RhSbO4", "space_group": "I4_1md", "property": "Seebeck coefficient against doping and temperature", "of": {"carriers": "electrons"}, "method": {"name": "Boltzmann equation at a constant relaxation time, on HSE06's bands with spin–orbit coupling, as our own script fitted them to its levels and r²SCAN's", "program": "The DFT code and BoltzTraP2 26.3.1", "known_error": "In our tests on 16 doped crystals with gaps under 1 eV in r²SCAN, it missed 66 measured coefficients by 20 μV/K in the median, and nine in ten by under 70."}, "notes": ["BoltzTraP2 interpolated the bands from 138 k-points that symmetry leaves distinct, and misses further points near the edges by about 1 meV.", "Each mass is that of one parabolic band with as many electrons and the same conductivity or Seebeck coefficient.", "The values without an axis are for grains of all orientations side by side.", "While one sign of carrier conducts, the coefficient depends on how the relaxation time changes with energy, and not on its length. The second set of values has scattering in proportion to the density of states, which in doped crystals missed measurements by more, nearly always falling short, and sometimes had the wrong sign.", "The highest power factor is sought among the dopings of 10¹⁷ to 10²¹ per cm³ that give the coefficient the carriers' own sign, and leave the Fermi level within 0.5 eV of the gap.", "Doping only moves the Fermi level in the static crystal's bands, which is crude at 10²¹ per cm³. Phonon drag and polarons are left out, and whether the crystal can be so doped or so heated isn't calculated."], "caution": "Some of these results are doubtful; see the notes after them.", "structure": {"cell": {"a": 6.553, "c": 6.245}, "sites": [["Rh", "4a", 0, 0, 0], ["Sb", "4a", 0, 0, 0.4926], ["O", "8b", 0, 0.192, 0.7406], ["O", "8b", 0, 0.1924, 0.2511]], "relaxed_in": "r²SCAN", "starting_structure": "a calculated one from the Materials Project"}, "values": {"net_doping_per_cm3": [1e+18, 1e+19, 1e+20, 1e+21], "seebeck_coefficient_microvolt_per_K": {"300 K": [-387, -198, -60, null], "600 K": [-477, -282, -113, null], "900 K": [-532, -335, -155, null]}, "seebeck_coefficient_with_scattering_by_density_of_states_microvolt_per_K": {"300 K": [-337, -156, -36, null], "600 K": [-427, -234, -75, null], "900 K": [-479, -284, -110, null]}, "seebeck_coefficient_by_axis_microvolt_per_K": {"a": {"300 K": [-386, -197, -60, null], "600 K": [-476, -281, -113, null], "900 K": [-532, -335, -156, null]}, "c": {"300 K": [-388, -199, -61, null], "600 K": [-478, -283, -112, null], "900 K": [-532, -335, -154, null]}}, "conductivity_over_relaxation_time_1e18_per_ohm_m_s": {"300 K": [0.064, 0.64, 6.0, null], "600 K": [0.062, 0.62, 5.9, null], "900 K": [0.06, 0.6, 5.8, null]}, "conductivity_over_relaxation_time_by_axis_1e18_per_ohm_m_s": {"a": {"300 K": [0.07, 0.7, 6.5, null], "600 K": [0.068, 0.67, 6.4, null], "900 K": [0.065, 0.65, 6.3, null]}, "c": {"300 K": [0.052, 0.51, 5.0, null], "600 K": [0.051, 0.5, 4.9, null], "900 K": [0.049, 0.49, 4.7, null]}}, "fermi_level_above_the_conduction_band_bottom_eV": {"300 K": [-0.05, 0.02, 0.17, null], "600 K": [-0.16, -0.03, 0.16, null], "900 K": [-0.29, -0.1, 0.13, null]}, "conductivity_mass_in_electron_masses": {"300 K": [0.44, 0.44, 0.47, null], "600 K": [0.45, 0.46, 0.48, null], "900 K": [0.47, 0.47, 0.49, null]}, "seebeck_mass_in_electron_masses": {"300 K": [0.44, 0.44, 0.44, null], "600 K": [0.44, 0.44, 0.45, null], "900 K": [0.45, 0.45, 0.46, null]}, "highest_power_factor_over_relaxation_time_1e10_W_per_m_K2_s": {"300 K": 2.8, "600 K": 7.6, "900 K": 14}, "doping_at_that_power_factor_per_cm3": {"300 K": 3e+19, "600 K": 7e+19, "900 K": 2e+20}, "seebeck_coefficient_at_that_power_factor_microvolt_per_K": {"300 K": -132, "600 K": -131, "900 K": -122}, "gap_of_these_bands_eV": 1.98}, "ground_state": {"method": "r²SCAN", "program": "dft", "energy_above_hull_meV_per_atom": 0, "magnetic_order": "none"}, "notes_on_the_results": {"notes": ["The bands are r²SCAN's, corrected by a fit to HSE06's own levels at 38 k-points. Near the edges the fit misses a point that is left out of it by about 4 meV, on average.", "The bands have a gap of 1.98 eV, against a gap of 0.74 eV in r²SCAN with spin–orbit coupling.", "Within 0.3 eV of their bottom, the conduction bands have minima at Γ (one valley).", "A null Seebeck coefficient at one doping is where the Fermi level would lie over 0.5 eV beyond the gap, which wasn't calculated.", "The remaining notes are on the crystal's structure and ground state.", "An estimate puts this formula's other structure higher. It rests on a stored DFT result in the DFT code's r²SCAN+D4, shifted by a fit to the scale of the DFT code's r²SCAN. Only the shift depends on a structure that a learned potential relaxed.", "In our tests on compounds of Rh, Ir, Pd, Pt or Au with oxygen or a halogen, so narrow a gap in r²SCAN was typically 45 to 65% narrower than HSE06's, which may itself be too wide."]}, "run_times": {"this_property": ["r²SCAN+SOC single point with band energies, 5 runs (12 atoms, 192 k-points): from 13 s (bands at 19 k-points) to 29 s (bands at 98 k-points) on 16 vCPUs (AMD EPYC), summing to 90 s.", "Gaussian-process model of a hybrid's correction to the bands, 3 runs: 1 to 2 s each on 4 vCPUs, summing to 4 s.", "HSE06+SOC single point with band energies, 2 runs (12 atoms, 3×3×3 k-mesh, light settings): 73 s (bands at 14 k-points) and 82 s (bands at 18 k-points) on 16 vCPUs (AMD EPYC).", "BoltzTraP2, band interpolation and Boltzmann transport (12 atoms, 12 bands, 138 irreducible k-points): 7 s on 4 vCPUs (Intel Xeon).", "BoltzTraP2, band interpolation and search for valleys (12 atoms, 12 bands, 138 irreducible k-points): 2 s on 4 vCPUs (Intel Xeon).", "Together these used 66 vCPU-minutes."]}}